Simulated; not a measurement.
{"formula": "Sr3TiTaO7", "space_group": "Imm2", "property": "a calculation that gave no result", "of": {"calculation": "the phonons' Boltzmann equation", "settings": {"functional": "r2SCAN+U", "temperature": 300, "grain": 100}}, "method": {"name": "the phonons' Boltzmann equation, for the crystal as relaxed in r²SCAN+U (U = 1.4 eV on Ti)", "program": "dft"}, "notes": ["The remaining notes are on the crystal's structure and ground state.", "r²SCAN+U can choose the wrong magnetic order, or give one to a crystal that really has none.", "A U can give moments to a compound with one d electron that really has none, as it does the metal SrVO₃, and VO₂, whose ions really pair.", "With a U, an order of the d orbitals can distort a crystal far more than it really does."], "caution": "The crystal's structure or ground state is in some doubt; see the notes after the results.", "structure": {"cell": {"a": 3.965, "b": 3.99, "c": 20.659}, "sites": [["Sr", "2a", 0, 0, 0], ["Sr", "2a", 0, 0, 0.1726], ["Sr", "2a", 0, 0, 0.3713], ["Ti", "2a", 0, 0, 0.5827], ["Ta", "2a", 0, 0, 0.7799], ["O", "2a", 0, 0, 0.4862], ["O", "2a", 0, 0, 0.686], ["O", "2a", 0, 0, 0.8777], ["O", "2b", 0, 0.5, 0.0886], ["O", "2b", 0, 0.5, 0.2819], ["O", "2b", 0, 0.5, 0.5861], ["O", "2b", 0, 0.5, 0.7821]], "relaxed_in": "r²SCAN+U (U = 1.4 eV on Ti)", "starting_structure": "a calculated one, made by putting other elements into a structure from the Materials Project or the Crystallography Open Database and relaxing it with the learned potential PET-OMat"}, "ground_state": {"method": "r²SCAN+U", "program": "dft", "energy_above_hull_meV_per_atom": 18, "magnetic_order": "ferromagnetic", "kind_of_order_is_decided_in_this_method": false}, "notes_on_the_results": {"notes": ["The conductivity isn't settled, since in 2 of the first 2 pairs of displaced supercells the electrons settled with other magnetic moments than the crystal's at rest. The supercells have other k-points and another smearing than the ground state, which can change a metal's moments too.", "The remaining notes are on the crystal's structure and ground state.", "The crystal's structure is within 0.1 Å of space group I4mm.", "The crystal's relaxation began in space group I4mm with 12 atoms in the primitive cell, and didn't keep that symmetry.", "The magnetic order is undecided, since the lowest states are too close to rank with confidence.", "The ground state's Fermi level lies about 1.2 eV above a gap of about 2.3 eV, with 1 electron between them for every 12 atoms.", "The crystal comes out as a metal with its U, which suits insulators: a U favours moments, and an order of charges or orbitals that would open a gap can be missed."]}, "run_times": {"this_calculation": ["Drawing of randomly displaced supercells: 1 s on 4 vCPUs (Intel Xeon).", "r²SCAN+U single point, 4 runs (spin-polarised): from 64 s (36 atoms, 45 k-points) to 2.9 min (60 atoms, 3×3×3 k-mesh) on 16 vCPUs (AMD EPYC), summing to 7.2 min.", "Together these used 1.9 vCPU-hours."]}}